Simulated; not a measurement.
{"property": "hyperfine couplings of a paramagnetic defect, as ESR and ENDOR would see them", "host": "θ-Al₂O₃", "formula": "Al2O3", "defect": "N on a site of O next to a vacancy of Al", "symbol": "N_O–v_Al", "charge": -2, "spin_S": "1", "lies_on": "site 1 of Al's 2 kinds (4 O at a mean 1.77 Å in the crystal) and site 1 of O's 3 kinds (3 Al at a mean 1.83 Å in the crystal)", "method": "Every coupling is calculated by DFT, and not measured, in the plane-wave PAW program VASP 6.6.1 (a patched build), with the tensors as in Szász, Hornos, Marsman and Gali (Phys. Rev. B 88, 075202). Each is under its method's name: the screened hybrid HSE06; DD-PBE0, an unscreened hybrid with a share of 1/ε∞ = 0.332 of exact exchange (with ε∞ from r²SCAN in our DFT code); the meta-GGA r²SCAN; or the GGA PBEsol. With less exact exchange a trapped carrier tends to spread further. The cell has 190 sites, on r²SCAN's lattice from our DFT code, with the Γ point alone, a cutoff of 400 eV and the PAW files Al_GW, N and O. The starting structure and the spin came from an earlier search over sites, shapes and spins, in r²SCAN and HSE06 in our DFT code. HSE06 relaxed it at that spin, aiming at forces under 0.05 eV/Å. Each method was then made self-consistent at that one structure and spin, from HSE06's orbitals. The contact term includes VASP's perturbative term for the core's polarisation at N and O, which VASP finds with a GGA's potential in every method. It leaves out the frozen core's polarisation at Al. The calculation is scalar-relativistic, with no spin–orbit coupling, and so has no g shift and no orbital term. It has no vibrations either. Nuclear spins, moments and abundances are from EasySpin's table, after Stone (IAEA INDC(NDS)-0658 and 0650).", "lab_check": "For nuclei other than transition-metal guests' own, the method passed its check against 73 measured couplings of 45 centres: HSE06's median error in a coupling's size was 7%, with 65 within 30%. DD-PBE0's was 7%, r²SCAN's 10% and PBEsol's 19%. HSE06's median error in 16 measured quadrupole couplings' sizes was 8%, and 58 of 71 centres had the point group of their source's model. Signs weren't checked, and many of the measured values were read from abstracts or from others' tables. Another 8 measured centres have no finished calculation.", "known_error": "In tests in HSE06 on a few centres, the largest coupling of the atom with the most spin changed by up to 7% in a cell twice as large (5 centres, in SiC, AlN, Si₃N₄ and HfO₂), by up to 3% with a higher cutoff and finer grids (9 centres), and by under 1% when relaxed further (10). In the first two of those tests, weaker couplings changed by up to 11% and 6%. All of those were at the Γ point. For five more centres in smaller cells of InGaZnO₄, In₂O₃ and ZnO, three of them at a mean-value point, the higher cutoff and finer grids changed none by over 4%. In narrower gaps the spin reaches further, and the errors are larger: for Se⁺ in Si, in PBEsol, 512 sites on a mesh changed the nearest Si's coupling by about 20%, and a weaker one by over a factor of two. Each PAW file was tested on a few small radicals or free ions, against all-electron X2C in PySCF in the same functional, with the coupling's operator by our own code. Each isotope below has VASP's error in a for the worst test with s-like spin, and for the worst with pure p or d spin, whose a comes from polarisation alone, where there was such a test. Those errors are percentages of the all-electron HSE06 value, and a positive one lies on the side away from zero. With p or d spin, much of r²SCAN's and PBEsol's difference from HSE06 in a is this error in the core's treatment, so b and the atoms' spins compare the functionals more fairly. The field gradients weren't tested in that way. Quadrupole couplings of B, Zn, Ga, Ge and In may be somewhat off. Searching 61 defects again, with three times the random moves, found a lower state at 7 of their 183 stable charges (4%).", "definitions": "Couplings are for H = S·A·I, with the state's whole spin S, and include the sign of the isotope's magnetic moment. The isotropic part a is the contact term. The axial part b is half of the dipolar principal value of largest size, so an axial tensor has a + 2b along its axis and a − b across it. At g = 2, 28.0 MHz splits a line by 1 mT. Vzz is the electric field gradient's principal value of largest size, and η is |Vxx − Vyy|/|Vzz|. In the methods other than HSE06, b and Vzz are from the principal values whose axes lie nearest to HSE06's. An atom's spin is the net spin, in electrons, of all the space that is nearer to it than to any other atom, so a vacancy's is shared among its neighbours. The parts by angular momentum are those within its PAW sphere, which misses much of a diffuse orbital and can take in some of a neighbour's. Places are in Å from the defect's middle. They and the axes are in the Cartesian frame of the primitive cell below. A small v is a vacancy.", "notes": ["The quadrupole coupling of Al may be somewhat too small, through its PAW file."], "structure_in_HSE06": {"in_words": "One Al lies between the sites, with 6 O at 1.84 to 1.96 Å. One Al lies between the sites, with 6 O at 1.81 to 2.08 Å. One N lies on a 3-fold site of O, with 2 Al at 1.93 Å and 1 O at 2.44 Å. A 4-fold site of Al is empty, 1.68 Å from the Al, 4.51 Å from the Al and 1.86 Å from the N. A 4-fold site of Al is empty, 4.39 Å from the Al and 1.57 Å from the Al. A 4-fold site of Al is empty, 1.80 Å from the Al, 1.93 Å from the Al and 5.33 Å from the N. A host's atom between the sites, with an empty site beside it, has sometimes just swung aside, with its bonds whole.", "atoms_as_element_x_y_z_spin": ["Al -0.63 -0.01 0.60 0.00", "Al 0.12 0.01 -2.35 0.00", "N 0.43 -0.01 3.97 1.75", "O -0.30 1.31 -0.80 0.00", "O -0.30 -1.31 -0.80 0.00", "O 1.76 0.00 -1.60 0.00", "O -0.97 1.40 1.74 0.01", "O -0.97 -1.43 1.74 0.01", "O 0.32 -1.43 -3.49 0.00", "O 0.32 1.44 -3.50 0.00", "O 1.29 0.00 0.83 0.01", "O -1.65 0.01 -2.88 0.00", "O -2.57 -0.01 0.34 0.00", "Al 0.11 -1.59 5.02 0.01", "Al 0.10 1.57 5.04 0.01", "O 2.78 0.01 -4.69 0.00", "O -0.04 0.01 6.37 0.07"]}, "spin_on_all_atoms_by_element": {"HSE06": {"Al": 0.02, "N": 1.75, "O": 0.22}, "DD-PBE0": {"Al": 0.02, "N": 1.77, "O": 0.2}, "r²SCAN": {"Al": 0.02, "N": 1.73, "O": 0.25}, "PBEsol": {"Al": 0.03, "N": 1.66, "O": 0.31}}, "isotopes": {"¹⁴N": {"I": "1", "γ/2π_MHz/T": 3.078, "Q_barn": 0.02044, "natural_abundance_percent": 99.632, "tests_on_radicals": {"with s-like spin": {"all_electron_a_in_HSE06_MHz": 127, "VASP's_error_percent": {"HSE06": 2, "r²SCAN": 13, "PBEsol": 5}}, "with pure p spin": {"all_electron_a_in_HSE06_MHz": 26.2, "VASP's_error_percent": {"HSE06": 6, "r²SCAN": 67, "PBEsol": 22}}, "VASP's_error_in_b_in_HSE06_percent": 3}}, "²⁷Al": {"I": "5/2", "γ/2π_MHz/T": 11.103, "Q_barn": 0.1466, "natural_abundance_percent": 100.0, "tests_on_radicals": {"with s-like spin": {"all_electron_a_in_HSE06_MHz": 640, "VASP's_error_percent": {"HSE06": -1, "r²SCAN": -5, "PBEsol": 0}}, "with pure p spin": {"all_electron_a_in_HSE06_MHz": -118, "VASP's_error_percent": {"HSE06": 4, "r²SCAN": 11, "PBEsol": -4}}, "VASP's_error_in_b_in_HSE06_percent": 0}}, "¹⁷O": {"I": "5/2", "γ/2π_MHz/T": -5.774, "Q_barn": -0.0256, "natural_abundance_percent": 0.038, "tests_on_radicals": {"with s-like spin": {"all_electron_a_in_HSE06_MHz": -275, "VASP's_error_percent": {"HSE06": 3, "r²SCAN": 15, "PBEsol": 6}}, "with pure p spin": {"all_electron_a_in_HSE06_MHz": -58.8, "VASP's_error_percent": {"HSE06": 5, "r²SCAN": 69, "PBEsol": 19}}, "VASP's_error_in_b_in_HSE06_percent": 2}}}, "about_the_shells": "No symmetry was imposed on the runs. The approximate point group has those of the crystal's operations that keep the nearby atoms within 0.07 Å (0.2 Å in a flexible network, if its bonds match), and the main spins and their couplings within 15%, in HSE06 or on a mesh if one was run. Spins and tensors are averaged over it, since the supercell and its k-point often have less symmetry than the defect. Where they split like nuclei by more than that, the group found is too low. A shell is the nuclei of one element that lie about as far from the defect's middle and whose principal values match within about 5% of the largest, by symmetry or by chance. Its values are their mean, and its place, neighbours and axis are those of one of them. Only the defect's own atoms, those with the most spin and the most strongly coupled are given, and none that lies nearly as close to the defect's image in the next cell. The values are for one frozen structure, whose spin can be gathered on fewer atoms than ESR finds. A real centre that hops or tunnels between like distortions shows their average, and one on another of the host's sites may differ.", "approximate_point_group": "Cs", "shells": [{"nucleus": "¹⁴N", "count": 1, "role": "the defect's own and the one with the most spin in HSE06", "place_Å": "0.43 -0.01 3.97", "neighbours": "2 Al at 1.93 Å", "spin_on_each_atom": {"HSE06": 1.755, "DD-PBE0": 1.774, "r²SCAN": 1.733, "PBEsol": 1.657}, "spin_in_its_sphere_in_HSE06": {"s": 0.042, "p": 1.139}, "isotropic_a_MHz": {"HSE06": 26.6, "DD-PBE0": 28.6, "r²SCAN": 52.0, "PBEsol": 24.0}, "core's_part_of_a_in_HSE06_MHz": -41.9, "axial_b_MHz": {"HSE06": -21.3, "DD-PBE0": -21.4, "r²SCAN": -21.2, "PBEsol": -19.7}, "principal_values_in_HSE06_MHz": [49.3, 46.5, -15.9], "axis_of_b_in_HSE06": "0.00 1.00 0.00", "quadrupole_coupling_eQVzz/h_MHz": {"HSE06": -6.38, "DD-PBE0": -6.43, "r²SCAN": -6.3, "PBEsol": -5.93}, "η_in_HSE06": 0.06}, {"nucleus": "²⁷Al", "count": 1, "role": "the defect's own", "place_Å": "-0.63 -0.01 0.60", "from_the_nearest_atom_with_the_most_spin_Å": 3.53, "neighbours": "6 O at 1.84 to 1.96 Å", "spin_on_each_atom": {"HSE06": 0.0, "DD-PBE0": 0.0, "r²SCAN": 0.0, "PBEsol": 0.0}, "isotropic_a_MHz": {"HSE06": -0.17, "DD-PBE0": -0.17, "r²SCAN": -0.17, "PBEsol": -0.23}, "axial_b_MHz": {"HSE06": 0.45, "DD-PBE0": 0.45, "r²SCAN": 0.45, "PBEsol": 0.43}, "principal_values_in_HSE06_MHz": [0.73, -0.62, -0.61], "axis_of_b_in_HSE06": "0.30 0.00 0.95", "quadrupole_coupling_eQVzz/h_MHz": {"HSE06": 4.9, "DD-PBE0": 4.93, "r²SCAN": 4.68, "PBEsol": 4.82}, "η_in_HSE06": 0.72}, {"nucleus": "²⁷Al", "count": 1, "role": "the defect's own", "place_Å": "0.12 0.01 -2.35", "from_the_nearest_atom_with_the_most_spin_Å": 6.33, "neighbours": "6 O at 1.81 to 2.08 Å", "spin_on_each_atom": {"HSE06": 0.0, "DD-PBE0": 0.0, "r²SCAN": 0.0, "PBEsol": 0.0}, "isotropic_a_MHz": {"HSE06": 0.0, "DD-PBE0": 0.0, "r²SCAN": 0.0, "PBEsol": -0.01}, "axial_b_MHz": {"HSE06": 0.07, "DD-PBE0": 0.07, "r²SCAN": 0.07, "PBEsol": 0.07}, "principal_values_in_HSE06_MHz": [0.14, -0.07, -0.07], "axis_of_b_in_HSE06": "0.04 0.00 1.00", "quadrupole_coupling_eQVzz/h_MHz": {"HSE06": -11.8, "DD-PBE0": -11.9, "r²SCAN": -11.4, "PBEsol": -11.4}, "η_in_HSE06": 0.53}, {"nucleus": "¹⁷O", "count": 1, "place_Å": "-0.04 0.01 6.37", "from_the_nearest_atom_with_the_most_spin_Å": 2.44, "neighbours": "4 Al at 1.81 to 2.09 Å", "spin_on_each_atom": {"HSE06": 0.072, "DD-PBE0": 0.068, "r²SCAN": 0.077, "PBEsol": 0.088}, "spin_in_its_sphere_in_HSE06": {"s": 0.006, "p": 0.059}, "isotropic_a_MHz": {"HSE06": -23.6, "DD-PBE0": -23.9, "r²SCAN": -25.2, "PBEsol": -21.8}, "core's_part_of_a_in_HSE06_MHz": 4.63, "axial_b_MHz": {"HSE06": -6.22, "DD-PBE0": -5.91, "r²SCAN": -6.66, "PBEsol": -7.24}, "principal_values_in_HSE06_MHz": [-36.0, -17.5, -17.2], "axis_of_b_in_HSE06": "-0.05 0.00 1.00", "quadrupole_coupling_eQVzz/h_MHz": {"HSE06": -1.42, "DD-PBE0": -1.35, "r²SCAN": -1.44, "PBEsol": -1.57}, "η_in_HSE06": 0.03}, {"nucleus": "²⁷Al", "count": 2, "place_Å": "0.11 -1.59 5.02", "from_the_nearest_atom_with_the_most_spin_Å": 1.93, "neighbours": "5 O at 1.84 to 2.09 Å and 1 N at 1.93 Å", "spin_on_each_atom": {"HSE06": 0.008, "DD-PBE0": 0.008, "r²SCAN": 0.004, "PBEsol": 0.009}, "spin_in_its_sphere_in_HSE06": {"s": -0.002, "d": 0.005}, "isotropic_a_MHz": {"HSE06": -10.9, "DD-PBE0": -11.1, "r²SCAN": -13.4, "PBEsol": -11.3}, "axial_b_MHz": {"HSE06": 2.64, "DD-PBE0": 2.64, "r²SCAN": 2.38, "PBEsol": 2.49}, "principal_values_in_HSE06_MHz": [-13.8, -13.3, -5.6], "axis_of_b_in_HSE06": "0.13 0.89 -0.43", "quadrupole_coupling_eQVzz/h_MHz": {"HSE06": -4.17, "DD-PBE0": -4.11, "r²SCAN": -4.25, "PBEsol": -4.61}, "η_in_HSE06": 0.84}, {"nucleus": "¹⁷O", "count": 2, "place_Å": "-1.71 -1.50 4.67", "from_the_nearest_atom_with_the_most_spin_Å": 2.7, "neighbours": "3 Al at 1.76 to 1.85 Å", "spin_on_each_atom": {"HSE06": 0.021, "DD-PBE0": 0.02, "r²SCAN": 0.024, "PBEsol": 0.029}, "spin_in_its_sphere_in_HSE06": {"s": 0.001, "p": 0.017}, "isotropic_a_MHz": {"HSE06": -5.3, "DD-PBE0": -5.39, "r²SCAN": -5.81, "PBEsol": -4.81}, "core's_part_of_a_in_HSE06_MHz": 1.38, "axial_b_MHz": {"HSE06": -2.15, "DD-PBE0": -2.05, "r²SCAN": -2.4, "PBEsol": -2.63}, "principal_values_in_HSE06_MHz": [-9.61, -3.22, -3.09], "axis_of_b_in_HSE06": "0.72 0.57 -0.41", "quadrupole_coupling_eQVzz/h_MHz": {"HSE06": 4.07, "DD-PBE0": 4.09, "r²SCAN": 3.9, "PBEsol": 3.77}, "η_in_HSE06": 0.17}, {"nucleus": "¹⁷O", "count": 2, "place_Å": "1.95 -1.47 5.62", "from_the_nearest_atom_with_the_most_spin_Å": 2.68, "neighbours": "4 Al at 1.80 to 2.03 Å", "spin_on_each_atom": {"HSE06": 0.023, "DD-PBE0": 0.021, "r²SCAN": 0.025, "PBEsol": 0.029}, "spin_in_its_sphere_in_HSE06": {"s": 0.001, "p": 0.018}, "isotropic_a_MHz": {"HSE06": -4.18, "DD-PBE0": -4.3, "r²SCAN": -4.64, "PBEsol": -3.64}, "core's_part_of_a_in_HSE06_MHz": 1.5, "axial_b_MHz": {"HSE06": -2.24, "DD-PBE0": -2.15, "r²SCAN": -2.46, "PBEsol": -2.64}, "principal_values_in_HSE06_MHz": [-8.67, -2.01, -1.87], "axis_of_b_in_HSE06": "0.49 -0.57 0.66", "quadrupole_coupling_eQVzz/h_MHz": {"HSE06": -1.0, "DD-PBE0": -1.0, "r²SCAN": -0.93, "PBEsol": -0.9}, "η_in_HSE06": 0.39}, {"nucleus": "²⁷Al", "count": 1, "place_Å": "-1.36 0.01 7.60", "from_the_nearest_atom_with_the_most_spin_Å": 4.05, "neighbours": "4 O at 1.75 to 1.81 Å", "spin_on_each_atom": {"HSE06": 0.005, "DD-PBE0": 0.005, "r²SCAN": 0.005, "PBEsol": 0.007}, "spin_in_its_sphere_in_HSE06": {"s": 0.001, "p": 0.002, "d": 0.001}, "isotropic_a_MHz": {"HSE06": 5.18, "DD-PBE0": 4.79, "r²SCAN": 5.82, "PBEsol": 6.88}, "axial_b_MHz": {"HSE06": 0.75, "DD-PBE0": 0.71, "r²SCAN": 0.79, "PBEsol": 0.88}, "principal_values_in_HSE06_MHz": [6.68, 4.55, 4.3], "axis_of_b_in_HSE06": "0.81 0.00 -0.58", "quadrupole_coupling_eQVzz/h_MHz": {"HSE06": 6.02, "DD-PBE0": 6.03, "r²SCAN": 5.78, "PBEsol": 5.94}, "η_in_HSE06": 0.02}], "zero_field_splitting": {"about": "It's for H = D(Sz² − S(S+1)/3) + E(Sx² − Sy²), and has only the electrons' magnetic dipole interaction, in one spin-polarised determinant. That leaves out spin–orbit coupling, which matters beside heavier atoms, or where two spins share one atom or a diatomic. It isn't corrected for spin contamination, which can change it by tens of per cent. A D or an E under about 150 MHz can be wholly the supercell's, and where E is near D/3, D's sign means little. Unless symmetry makes it zero, a small E beside a large D is rough, and is given only as a bound. It missed its check against 8 measured centres in diamond, SiC and h-BN: HSE06's median error in D's size was 42%, with 6 too large, and PBEsol's was 23%.", "D_MHz": {"HSE06": 47806, "DD-PBE0": 48807, "r²SCAN": 48806, "PBEsol": 41741}, "size_of_E_MHz": {"HSE06": "under 750", "DD-PBE0": "under 780", "r²SCAN": "under 800", "PBEsol": "under 610"}, "axis_in_HSE06": "0.00 1.00 0.00"}, "agreement_between_methods": {"about": "Each is against HSE06. The overlap is 1 − Σ|s − s′|/Σ(|s| + |s′|) over all atoms, and is 1 where their spins are the same. The counts and the mean are over the shells above that have a principal value of 5 MHz or more in HSE06, and the mean is of the changes' sizes, in the principal value whose axis lies nearest to that of HSE06's largest.", "DD-PBE0": {"overlap_of_the_atoms'_spins": 0.99, "shells_with_the_same_sign_of_a": "6 of 6", "same_strongest_shell": true, "mean_change_in_the_largest_principal_value_percent": 3}, "r²SCAN": {"overlap_of_the_atoms'_spins": 0.98, "shells_with_the_same_sign_of_a": "6 of 6", "same_strongest_shell": true, "mean_change_in_the_largest_principal_value_percent": 18}, "PBEsol": {"overlap_of_the_atoms'_spins": 0.95, "shells_with_the_same_sign_of_a": "6 of 6", "same_strongest_shell": true, "mean_change_in_the_largest_principal_value_percent": 8}}, "host_crystal": {"space_group": "C2/m", "primitive_cell_Å": ["0.0000 2.9100 0.0000", "-1.3533 0.0000 5.4554", "5.9045 -1.4550 -0.0128"], "supercell_matrix": [[4, -1, 0], [1, -1, -2], [3, 2, 1]], "nearest_image_Å": 12.9}, "run_times": ["a rough start in PBEsol or PBEsol+U, an HSE06 relaxation, and the couplings in HSE06 and then in the three other methods, in VASP (189 atoms): 4,539 s on 16 vCPUs (AMD EPYC)."]}